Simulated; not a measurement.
{"formula": "Ba5LaSi6", "space_group": "Pnma", "property": "magnetic moments under pressure", "method": {"name": "r²SCAN, from cells of slightly less and more volume with the shape and atoms relaxed, at 0 K", "program": "dft", "known_error": "In our tests of r²SCAN on three strongly magnetic metals, the net moment's fall with pressure was within 12% of the measured one in two of them, but three times too small in YFe₂, and in 29 crystals whose d ln m/d ln V was 1 or more, another meta-GGA found no magnetic order in half, and typically differed by a factor of two in the rest."}, "notes": ["The remaining notes are on the crystal's structure and ground state.", "r²SCAN can give a metal moments that are too large, or that the real one lacks, and can choose the wrong order."], "caution": "The crystal's structure or ground state is in some doubt; see the notes after the results.", "structure": {"cell": {"a": 17.37, "b": 4.905, "c": 17.973}, "sites": [["Ba", "4c", 0.0287, 0.25, 0.0924], ["Ba", "4c", 0.1609, 0.25, 0.8693], ["Ba", "4c", 0.1733, 0.25, 0.2698], ["Ba", "4c", 0.4232, 0.25, 0.9413], ["Ba", "4c", 0.4299, 0.25, 0.1932], ["La", "4c", 0.2471, 0.25, 0.068], ["Si", "4c", 0.1359, 0.25, 0.5661], ["Si", "4c", 0.2142, 0.25, 0.679], ["Si", "4c", 0.2234, 0.25, 0.458], ["Si", "4c", 0.3468, 0.25, 0.6401], ["Si", "4c", 0.3552, 0.25, 0.5052], ["Si", "4c", 0.4554, 0.25, 0.7225]], "relaxed_in": "r²SCAN", "starting_structure": "a calculated one from the Materials Project"}, "values": {"log_moment_slope_with_log_volume": 1.07, "hydrostatic_bulk_modulus_GPa": 34.6}, "ground_state": {"method": "r²SCAN", "program": "dft", "energy_above_hull_meV_per_atom": 3, "magnetic_order": "ferromagnetic", "kind_of_order_is_decided_in_this_method": false}, "notes_on_the_results": {"notes": ["With 2% less and more volume (steps of 0.02 in ln V), and the shape and atoms relaxed, in the same magnetic order, the pressure changes by +0.73 and −0.66 GPa, which is a bulk modulus of 34.6 GPa. Each 1% of volume changes a by 0.43%, b by 0.20% and c by 0.37%.", "The integral of the spin density's size, which is 0.11 μB per atom, changes by −2.38% when squeezed and by +1.90% when stretched, so d ln m/d ln V is 1.07. The net moment changes by −0.033 and +0.025 μB per formula unit.", "The remaining notes are on the crystal's structure and ground state.", "The magnetic order is undecided, since a rougher run with opposed spins, which are slight within the atomic spheres, ended near or below parallel spins and wasn't followed up."]}, "run_times": {"this_property": ["r²SCAN relaxation in a fixed cell, 6 runs (48 atoms, 56 k-points, spin-polarised): from 85 s (1 step) to 5.4 min (5 steps) on 16 vCPUs (AMD EPYC), summing to 22 min."]}}